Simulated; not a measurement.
{"formula": "Sr2Pd4ZnGa3", "space_group": "P-4m2", "property": "orbital make-up of the electronic states", "method": {"name": "r²SCAN, with Löwdin's projections of the states", "program": "our DFT code", "known_error": "In our tests on 61 crystals, our DFT code and VASP agreed within 0.05 eV on a centre and 1 point on a share nine times in ten, but another choice of orbitals often changes a share by 10 to 60% of itself, and typically moves a centre by 0.1 eV, or by 0.3 for an early metal's d and 0.7 for a metal's p."}, "notes": ["Our DFT code projects the states on free atoms' orbitals, made orthogonal by Löwdin's method, and our own script averages over energy, so counts and shares are approximate.", "A shell's centre is the mean energy of the middle 80% of its filled states, over all its element's atoms, and its marks are the means around their 10% and 90% points. Its count includes its share of the bonds, so a formally empty shell has one too.", "In our tests against measurement (in arXiv:1505.05245 and arXiv:2007.11150), r²SCAN put the d states of Zn and Cd 1.6 to 3.2 eV too high.", "Energies are from the Fermi level, and states are counted down to −12 eV, or −17 for Zn 3d, Ga 4s and Ga 4p. A shell may have gaps between its marks, so its centre is a mean and needn't be a level. Weight in a distant band can pull a mark far out, and the centre too.", "Densities of states are of both spins, and are converged to about 5%, except beside narrow peaks and in dips. Those at the Fermi level are averaged over about 0.1 eV, so beside a steep edge they take in its tail.", "The rest of the states lies in shells that aren't named, such as most elements' outer s, or in no orbital, as between the atoms. Most metals' empty p shells aren't projected on, so their neighbours' counts and shares take in part of that weight.", "The empty d shell of Sr is projected on for the shares, and not for the counts.", "The d shell of Sr is wide enough to take in part of the neighbours' states, so its weight at the Fermi level can be too high."], "values": {"filled_shells": {"Pd 4d": {"electrons_per_atom": 9.4, "centre_eV": -3.35, "lower_mark_eV": -4.6, "upper_mark_eV": -2.3}, "Zn 3d": {"electrons_per_atom": 10.0, "centre_eV": -7.39, "lower_mark_eV": -7.5, "upper_mark_eV": -7.1}, "Ga 4s": {"electrons_per_atom": 1.4, "centre_eV": -6.52, "lower_mark_eV": -8.1, "upper_mark_eV": -1.6}, "Ga 4p": {"electrons_per_atom": 2.4, "centre_eV": -2.66, "lower_mark_eV": -5.0, "upper_mark_eV": -0.3}}, "states_at_the_fermi_level_per_eV_per_atom": 0.45, "mean_states_per_eV_per_atom_in_ranges_from_the_fermi_level": {"−1.5 to 0 eV": 0.36, "−0.3 to 0 eV": 0.46, "0 to 0.3 eV": 0.5, "0 to 1.5 eV": 0.47}, "shares_at_the_fermi_level_percent": {"Ga 4p": 41, "Pd 4d": 21, "Sr 4d": 18, "Ga 4s": 5, "the rest": 15}, "states_at_the_fermi_level_per_eV_per_atom_of_its_element": {"Sr 4d": 0.41, "Pd 4d": 0.23, "Zn 3d": 0.008, "Ga 4s": 0.076, "Ga 4p": 0.61}}, "structure": {"cell": {"a": 4.433, "c": 10.109}, "sites": [["Sr", "2g", 0, 0.5, 0.2474], ["Pd", "1a", 0, 0, 0], ["Pd", "1b", 0.5, 0.5, 0], ["Pd", "2g", 0, 0.5, 0.6282], ["Zn", "1c", 0.5, 0.5, 0.5], ["Ga", "1d", 0, 0, 0.5], ["Ga", "2g", 0, 0.5, 0.8789]], "relaxed_in": "r²SCAN", "starting_structure": "a calculated one from the Alexandria database"}, "ground_state": {"method": "r²SCAN", "program": "our DFT code", "energy_above_hull_meV_per_atom": 8, "magnetic_order": "none"}, "notes_on_the_results": {"notes": ["Within 1.5 eV of the Fermi level the density of states, per eV and atom and averaged over about 0.1 eV, is highest (0.53) at +0.75 eV. Within 1.5 eV of the Fermi level it is lowest (0.25) at −0.90 eV."]}, "run_times": {"this_property": ["Our DFT code, r²SCAN single point with density of states, 2 runs (10 atoms, 256 k-points, 1,575-point k-mesh for the density of states): 33 to 34 s each on 16 vCPUs (AMD EPYC).", "Of these, the runs added for the analysis of the shells (methods run: r²SCAN) used 9.1 vCPU-minutes.", "Of these, the runs added for the analysis of the Fermi level (methods run: r²SCAN) used 8.8 vCPU-minutes.", "A calculation may also rest on runs that weren't added for it."]}}